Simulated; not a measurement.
{"formula": "FeO(SO4)", "space_group": "C2/c", "property": "band gap and magnetic moments under pressure", "method": {"name": "r²SCAN+U (U = 2.5 eV on Fe), from cells of slightly less and more volume with the shape and atoms relaxed, at 0 K", "program": "dft", "known_error": "In our tests of r²SCAN on nine mostly stiff crystals without moments, the gap's dE/d ln V was on average 1.0 eV from the measured one and its dE/dP 7 meV per GPa, though a soft crystal's error per GPa can be many times that, and those tests say nothing of a magnet's slopes."}, "notes": ["The remaining notes are on the crystal's structure and ground state.", "In our tests on oxides, the gap in r²SCAN with a U missed measured ones by 0.5 eV on average, and was about as often too wide as too narrow.", "r²SCAN+U can choose the wrong magnetic order, or give one to a crystal that really has none."], "caution": "Some of these results are doubtful; see the notes after them.", "values": {"gap_slope_with_pressure_meV_per_GPa": 20.7, "gap_slope_with_log_volume_eV": -1.23, "least_direct_gap_slope_with_log_volume_eV": -0.97, "log_moment_slope_with_log_volume": 0.36, "hydrostatic_bulk_modulus_GPa": 59.2}, "structure": {"cell": {"a": 6.723, "b": 7.961, "c": 6.71, "beta": 114.6}, "sites": [["Fe", "4a", 0, 0, 0], ["S", "4e", 0, 0.3306, 0.25], ["O", "4e", 0, 0.9217, 0.25], ["O", "8f", 0.0944, 0.2227, 0.1291], ["O", "8f", 0.1746, 0.4355, 0.4054]], "relaxed_in": "r²SCAN+U (U = 2.5 eV on Fe)", "starting_structure": "a calculated one from the Alexandria database"}, "ground_state": {"method": "r²SCAN+U", "program": "dft", "energy_above_hull_meV_per_atom": 159, "band_gap_eV": 0.75, "magnetic_order": "antiferromagnetic"}, "notes_on_the_results": {"notes": ["With 2% less and more volume (steps of 0.02 in ln V), and the shape and atoms relaxed, in the same magnetic order, the pressure changes by +1.25 and −1.12 GPa, which is a bulk modulus of 59.2 GPa. Each 1% of volume changes a by 0.51%, b by 0.28% and c by 0.29%, and the angles too.", "The r²SCAN+U gap changes by +24 meV when squeezed and by −25 meV when stretched, so dE/d ln V is −1.23 eV and dE/dP is 20.7 meV per GPa.", "The least direct gap changes by +19 meV when squeezed and by −20 meV when stretched, so its dE/d ln V is −0.97 eV and its dE/dP is 16.3 meV per GPa.", "The integral of the spin density's size, which is 0.60 μB per atom, changes by −0.67% when squeezed and by +0.77% when stretched, so d ln m/d ln V is 0.36.", "A slope of under 1 eV in the volume is within the method's error, so even its sign is unsure.", "The remaining notes are on the crystal's structure and ground state.", "In its magnetic order, a distortion shifts atoms by up to 0.02 Å, which is averaged out in the structure that is given."]}, "run_times": {"this_property": ["r²SCAN+U relaxation in a fixed cell, 7 runs (28 atoms, 135 k-points, spin-polarised): from 1.9 min (2 steps) to 5.1 min (7 steps) on 16 vCPUs (Intel Xeon), summing to 24 min.", "r²SCAN+U single point with band energies, 3 runs (28 atoms, 135 k-points, spin-polarised): from 42 s (bands at 35 k-points) to 83 s (bands at 52 k-points) on 16 vCPUs (Intel Xeon), summing to 3.0 min.", "Together these used 7.1 vCPU-hours."]}}